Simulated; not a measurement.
{"material": "amorphous SiO₂/largely crystalline HfO₂ with an oxide layer of 50% Ag and 50% Ba", "family": "dipole layers between amorphous silica and largely crystalline hafnia", "design": {"dopant": "Ag", "codopant": "Ba", "share": 50}, "added_cations_1e14_per_cm2": {"Ag": 3.63, "Ba": 3.63}, "method": "Learned potentials made this structure. NEP89 quenched the two films, and PET-MAD relaxed them, and then, with every mass set to 25 u, melted the middle of the stack at 5000 K, held it at 3200 K for 4.5 ps, cooled it to 1400 K in 9 ps and then to 100 K, and relaxed it. r²SCAN at 500 eV (PAW, Γ point, dipole correction) then relaxed it for up to 12 steps, towards 0.12 eV/Å. Atoms tagged 0 stayed where the potentials put them, and those tagged 2 moved as one body. The undoped stacks' and crystalline oxides' values were calculated beforehand in the DFT code, with the same PAW files. A threshold shift is the vacuum step of a blank, which is the same stack with a layer of HfO₂, less this stack's.", "check_against_measurements": "This method missed its check: for six elements, differences between mean shifts were 0.32 V off, where 0.25 was allowed and predicting no change gives 0.44. That supports a large change's direction, and not its size. The other quantities are unchecked. No measured shift was compared for Ag. No measured shift was compared for Ba.", "limits": "There is no silicon channel, gate metal or fixed charge, and the layer was put at the interface by hand. The potentials have no explicit long-range electrostatics. PET-MAD's energies favour large dipoles more than r²SCAN's do, so it probably exaggerates differences between layers. The slab's free faces can set its gap. The melt's height is fixed by an assumed volume for each oxide, which the added thickness mostly repeats.", "note": "This is one small glass. Its step scatters from glass to glass by 0.6 to 1.2 V, depending on the layer, so only the mean of many is a prediction. A state's shares are as the DFT code divides it among the atoms, and another division would give other shares.", "zero_of_the_shifts": "The blank only adds HfO₂ to HfO₂, which should shift nothing, yet its vacuum step lies 0.26 ± 0.05 V from that of the stack with no layer, for an unknown cause. So the zero of these shifts is unsure by about that much, and those from the blank were mostly more negative than the measured ones.", "threshold_shift_of_all_cells_V": {"mean": -1.157, "standard_error": 0.089, "cells": 121, "mean_from_the_stack_with_no_layer": -0.899}, "r2SCAN": {"vacuum_step_hafnia_less_silica_eV": -0.691, "slab_gap_eV": 3.164, "highest_filled_state_shares": {"O": 0.37, "Si": 0.03, "Hf": 0.0, "Ag": 0.59, "Ba": 0.01}, "lowest_empty_state_shares": {"O": 0.48, "Si": 0.02, "Hf": 0.16, "Ag": 0.23, "Ba": 0.11}, "threshold_shift_V": -0.307, "largest_force_left_eV_per_angstrom": 0.088, "dopants": {"Ag": {"effective_coordination_number": 2.88, "oxygen_bond_angstrom": 2.243, "share_of_its_oxygens_on_Si": 0.53, "share_of_its_oxygens_on_Hf": 0.53}, "Ba": {"effective_coordination_number": 4.86, "oxygen_bond_angstrom": 2.662, "share_of_its_oxygens_on_Si": 0.35, "share_of_its_oxygens_on_Hf": 0.75}}, "Si_O_Si_bridges": 45, "oxygens_on_one_Si": 6, "O_O_bonds": 0}, "structure_from_the_learned_potentials": {"cell_angstrom": [10.5, 10.5, 29.0], "elements": "O O Si Si Si Si O Si O O O Si O O O O O O O O Si Si Si Si O O O O O O O Si O O O O O O Si O Si O O O Si Si Si Si O O Si Si Si O O O Si O O O O O O Si Si Si O O O O O O Hf O O O Hf O Hf O O Hf Hf O Hf O O O O Hf O Hf Hf O O O O O O O O O O O O O O O O Hf O O Hf Hf O Hf O O O O Hf Hf Hf O Hf Hf Hf Hf O O O O O O Hf O O O O Hf Hf O O Hf Ag Ba Ba Ba O Ag Ba O Ag O Ag O O O", "tags": "01000011111001110101001001000010001001101101101111101111101100010011000011211122222122212221112211222121211111121222211212121221121122211211212111111111111111", "positions_angstrom": [[1.488, 1.186, 6.912], [3.562, 1.57, 9.542], [5.208, 3.607, 6.256], [2.001, 6.512, 8.477], [0.108, 1.765, 7.606], [2.524, 10.424, 6.686], [9.936, 2.624, 11.283], [6.751, 0.926, 12.0], [2.316, 3.635, 10.379], [4.258, 3.419, 12.105], [9.662, 0.234, 10.04], [10.142, 4.735, 7.906], [2.964, 9.984, 8.204], [0.289, 5.181, 11.23], [4.526, 9.625, 10.291], [7.65, 10.344, 12.889], [0.076, 7.246, 5.112], [8.581, 7.794, 13.232], [6.92, 10.474, 6.124], [5.235, 0.457, 12.376], [5.449, 0.636, 6.458], [6.545, 5.991, 6.397], [3.538, 4.443, 11.124], [3.738, 6.014, 6.121], [5.057, 3.62, 7.872], [6.534, 4.027, 10.17], [7.717, 6.801, 5.641], [5.443, 2.107, 5.779], [2.614, 6.814, 5.288], [1.752, 9.341, 5.754], [1.89, 7.052, 10.019], [5.653, 4.68, 8.935], [9.348, 0.839, 7.097], [1.266, 7.563, 7.48], [7.114, 0.552, 10.438], [9.539, 5.99, 7.085], [3.376, 6.123, 7.706], [3.593, 8.853, 12.82], [9.608, 4.172, 10.806], [9.103, 8.836, 6.227], [4.749, 9.436, 11.918], [0.757, 2.025, 9.062], [10.342, 3.314, 7.126], [10.292, 0.399, 12.706], [6.838, 4.079, 11.811], [9.23, 7.217, 6.041], [2.115, 2.11, 9.972], [7.676, 8.778, 12.335], [4.397, 5.163, 9.919], [9.26, 4.349, 9.232], [10.429, 1.033, 11.251], [4.172, 0.146, 9.083], [1.4, 6.336, 11.421], [8.401, 4.578, 11.774], [10.154, 5.956, 14.546], [0.707, 7.347, 12.515], [10.089, 7.359, 13.744], [7.96, 9.428, 8.321], [1.577, 1.124, 11.143], [8.245, 8.699, 10.819], [6.523, 4.466, 5.83], [3.907, 4.44, 5.693], [3.986, 0.092, 5.938], [8.225, 9.986, 9.843], [1.427, 7.761, 5.864], [8.323, 10.082, 6.895], [6.194, 4.976, 12.965], [2.754, 5.628, 11.988], [5.176, 6.732, 5.93], [1.083, 5.178, 8.517], [6.45, 5.825, 8.048], [5.37, 0.556, 8.078], [1.908, 3.285, 17.599], [1.21, 8.056, 19.435], [7.562, 4.238, 22.066], [7.404, 6.612, 18.635], [7.537, 1.262, 19.707], [9.392, 5.441, 20.138], [7.563, 8.019, 23.444], [0.568, 6.772, 21.863], [4.063, 4.244, 22.075], [5.813, 5.355, 22.349], [4.061, 8.022, 23.45], [5.137, 5.473, 17.261], [5.813, 0.11, 22.357], [0.563, 4.243, 22.075], [9.312, 1.473, 23.837], [9.004, 3.512, 15.561], [2.312, 1.478, 23.845], [4.062, 2.774, 23.468], [5.813, 1.475, 23.835], [0.559, 6.099, 19.142], [3.01, 8.04, 20.314], [2.224, 5.376, 17.827], [2.313, 9.17, 23.881], [2.312, 3.922, 23.888], [8.735, 2.834, 19.489], [0.01, 8.534, 14.813], [9.309, 3.918, 23.886], [0.565, 9.497, 22.065], [4.055, 1.525, 21.882], [7.718, 1.077, 17.73], [2.311, 6.728, 23.828], [4.101, 0.97, 17.847], [7.561, 1.52, 21.88], [0.694, 1.673, 18.309], [9.655, 1.002, 15.909], [5.705, 5.245, 20.215], [0.348, 9.536, 17.539], [6.415, 7.148, 16.966], [5.802, 0.214, 20.237], [4.051, 6.773, 21.864], [0.629, 10.385, 19.276], [0.564, 8.02, 23.45], [5.815, 9.166, 23.876], [2.313, 0.116, 22.362], [7.563, 9.493, 22.058], [10.277, 6.751, 17.442], [0.045, 4.128, 17.65], [4.061, 9.497, 22.065], [9.458, 9.593, 16.19], [0.562, 2.773, 23.469], [4.405, 1.643, 19.594], [9.314, 6.723, 23.817], [9.195, 2.47, 17.394], [9.313, 5.354, 22.349], [2.312, 5.36, 22.354], [4.105, 5.348, 18.944], [6.09, 2.726, 19.484], [5.816, 3.92, 23.887], [7.855, 4.19, 17.554], [2.472, 10.247, 20.192], [5.811, 6.726, 23.815], [0.564, 1.525, 21.882], [7.562, 2.771, 23.465], [2.42, 5.915, 20.26], [9.273, 10.446, 20.13], [9.311, 9.163, 23.875], [3.345, 3.383, 19.085], [7.562, 4.659, 19.46], [9.314, 0.11, 22.358], [4.091, 7.522, 18.853], [7.561, 6.767, 21.861], [9.264, 5.406, 16.318], [1.698, 9.789, 12.931], [0.169, 2.594, 14.032], [6.275, 3.954, 15.334], [5.619, 0.005, 16.14], [2.352, 3.035, 15.743], [8.18, 8.222, 19.902], [2.338, 7.66, 16.418], [4.91, 8.089, 15.953], [3.371, 3.217, 13.948], [6.98, 2.476, 12.361], [5.217, 6.868, 13.882], [7.643, 8.875, 16.621], [7.507, 6.154, 15.69], [6.073, 8.432, 12.209]]}, "structure_after_r2SCAN": {"cell_angstrom": [10.5, 10.5, 29.0], "elements": "O O Si Si Si Si O Si O O O Si O O O O O O O O Si Si Si Si O O O O O O O Si O O O O O O Si O Si O O O Si Si Si Si O O Si Si Si O O O Si O O O O O O Si Si Si O O O O O O Hf O O O Hf O Hf O O Hf Hf O Hf O O O O Hf O Hf Hf O O O O O O O O O O O O O O O O Hf O O Hf Hf O Hf O O O O Hf Hf Hf O Hf Hf Hf Hf O O O O O O Hf O O O O Hf Hf O O Hf Ag Ba Ba Ba O Ag Ba O Ag O Ag O O O", "tags": "01000011111001110101001001000010001001101101101111101111101100010011000011211122222122212221112211222121211111121222211212121221121122211211212111111111111111", "positions_angstrom": [[1.488, 1.186, 6.912], [3.558, 1.566, 9.535], [5.208, 3.607, 6.256], [2.001, 6.512, 8.477], [0.108, 1.765, 7.606], [2.524, 10.424, 6.686], [9.87, 2.638, 11.182], [6.813, 0.92, 11.967], [2.356, 3.694, 10.289], [4.398, 3.37, 11.843], [9.72, 0.216, 9.96], [10.142, 4.735, 7.906], [2.964, 9.984, 8.204], [0.296, 5.153, 11.243], [4.515, 9.631, 10.297], [7.652, 10.312, 12.887], [0.076, 7.246, 5.112], [8.577, 7.727, 13.145], [6.92, 10.474, 6.124], [5.286, 0.488, 12.344], [5.449, 0.636, 6.458], [6.545, 5.991, 6.397], [3.581, 4.474, 11.046], [3.738, 6.014, 6.121], [5.057, 3.62, 7.872], [6.54, 3.954, 10.099], [7.717, 6.801, 5.641], [5.443, 2.107, 5.779], [2.614, 6.814, 5.288], [1.752, 9.341, 5.754], [1.916, 7.035, 10.014], [5.653, 4.68, 8.935], [9.348, 0.839, 7.097], [1.266, 7.563, 7.48], [7.181, 0.566, 10.415], [9.539, 5.99, 7.085], [3.376, 6.123, 7.706], [3.616, 9.02, 12.914], [9.577, 4.199, 10.783], [9.103, 8.836, 6.227], [4.756, 9.467, 11.918], [0.772, 2.037, 9.052], [10.342, 3.314, 7.126], [10.237, 0.443, 12.621], [6.816, 4.037, 11.729], [9.23, 7.217, 6.041], [2.132, 2.155, 9.95], [7.676, 8.748, 12.3], [4.446, 5.259, 9.9], [9.238, 4.398, 9.213], [10.414, 1.073, 11.183], [4.172, 0.146, 9.083], [1.406, 6.318, 11.407], [8.356, 4.611, 11.721], [10.377, 6.104, 14.525], [0.722, 7.401, 12.418], [10.115, 7.441, 13.673], [7.96, 9.428, 8.321], [1.571, 1.251, 11.172], [8.256, 8.699, 10.791], [6.523, 4.466, 5.83], [3.907, 4.44, 5.693], [3.986, 0.092, 5.938], [8.272, 9.983, 9.822], [1.427, 7.761, 5.864], [8.323, 10.082, 6.895], [6.146, 4.924, 12.86], [2.765, 5.591, 11.975], [5.176, 6.732, 5.93], [1.083, 5.178, 8.517], [6.45, 5.825, 8.048], [5.37, 0.556, 8.078], [2.391, 3.162, 17.358], [1.969, 7.971, 18.971], [8.17, 4.089, 21.682], [8.118, 6.299, 18.07], [8.108, 1.057, 19.358], [9.96, 5.3, 19.811], [8.171, 7.87, 23.061], [1.175, 6.623, 21.48], [4.67, 4.095, 21.692], [6.421, 5.206, 21.965], [4.668, 7.873, 23.067], [5.599, 5.215, 16.965], [6.42, -0.038, 21.974], [1.17, 4.094, 21.691], [9.92, 1.324, 23.454], [9.524, 3.615, 15.355], [2.919, 1.329, 23.461], [4.67, 2.625, 23.085], [6.42, 1.326, 23.451], [1.165, 5.963, 18.861], [3.755, 7.933, 19.888], [2.759, 5.236, 17.545], [2.92, 9.021, 23.498], [2.92, 3.774, 23.504], [9.277, 2.659, 19.187], [-0.02, 8.695, 14.638], [9.916, 3.769, 23.503], [1.173, 9.348, 21.681], [4.662, 1.376, 21.498], [8.537, 0.725, 17.422], [2.919, 6.579, 23.445], [4.693, 0.745, 17.4], [8.169, 1.371, 21.496], [1.276, 1.524, 18.032], [10.215, 1.085, 15.568], [6.313, 5.078, 19.854], [0.575, 9.442, 17.279], [6.649, 7.075, 16.742], [6.387, -0.019, 19.858], [4.658, 6.624, 21.481], [1.201, 10.216, 18.95], [1.172, 7.871, 23.066], [6.422, 9.017, 23.493], [2.92, -0.033, 21.979], [8.17, 9.344, 21.675], [10.772, 6.667, 17.277], [0.546, 4.049, 17.492], [4.668, 9.348, 21.681], [9.556, 9.814, 16.115], [1.17, 2.624, 23.086], [4.943, 1.353, 19.174], [9.921, 6.574, 23.433], [9.777, 2.43, 17.087], [9.92, 5.205, 21.965], [2.92, 5.211, 21.97], [4.646, 5.103, 18.641], [6.637, 2.462, 19.098], [6.423, 3.771, 23.504], [8.248, 3.9, 17.283], [3.149, 10.173, 19.793], [6.418, 6.577, 23.432], [1.172, 1.376, 21.499], [8.17, 2.622, 23.082], [3.057, 5.83, 19.91], [9.871, 10.3, 19.812], [9.919, 9.014, 23.491], [3.907, 3.155, 18.755], [8.133, 4.443, 19.18], [9.922, -0.039, 21.974], [4.955, 7.338, 18.551], [8.168, 6.618, 21.477], [9.452, 5.452, 16.292], [1.651, 9.858, 12.946], [0.596, 2.721, 13.759], [6.702, 3.748, 15.154], [5.601, -0.32, 15.365], [2.75, 2.863, 15.507], [8.758, 7.953, 19.476], [2.327, 7.526, 15.922], [5.049, 7.814, 15.674], [3.761, 3.092, 13.755], [7.031, 2.464, 12.343], [5.339, 6.617, 13.87], [7.732, 8.813, 16.305], [7.736, 6.059, 15.447], [6.062, 8.449, 12.186]]}, "run_times": ["melt and quench of 2 cells with the learned potential PET-MAD, 64 runs (158 atoms): 1,926 to 5,491 s each on 4 vCPUs (AMD EPYC, Intel Xeon).", "r²SCAN relaxation, 122 runs (158 atoms): 113 to 1,238 s each on 16 vCPUs (AMD EPYC, Intel Xeon).", "HSE06 single point, 3 runs (158 atoms): 436 to 869 s each on 16 vCPUs (AMD EPYC, Intel Xeon)."]}